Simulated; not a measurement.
{"formula": "BiOS", "space_group": "I4/mmm", "property": "band gap", "method": {"name": "HSE06, without phonons or spin–orbit coupling, but for the values that name the coupling", "program": "dft", "known_error": "In our tests on 56 compounds of Tl, Pb or Bi, HSE06 without spin–orbit coupling missed the measured gap by 0.5 eV on average, and was usually too wide."}, "notes": ["HSE06's band edges were sought on its k-mesh, at points where the ground state's bands lie at or near their edges, and where its own levels pointed to a narrower gap. So a place that symmetry doesn't fix is usually taken from those bands, and is only rough.", "The change that spin–orbit coupling makes to the gap is from HSE06 made self-consistent with it.", "In our tests on 16 gaps under 4 eV, HSE06 with the coupling was 0.2 eV narrower than measured on average, and it can be 1 eV narrower in an ionic crystal.", "Coordinates of k are in the reciprocal axes of the conventional cell."], "structure": {"cell": {"a": 3.915, "c": 14.578}, "sites": [["Bi", "4e", 0, 0, 0.1629], ["O", "4d", 0, 0.5, 0.25], ["S", "4e", 0, 0, 0.4291]], "relaxed_in": "r²SCAN+rVV10", "starting_structure": "a calculated one from the Alexandria database"}, "values": {"band_gap_eV": 1.09, "gap_type": "indirect", "valence_top_at": "near k = (0.24, 0.24, 1)", "conduction_bottom_at": "Γ", "least_direct_gap_eV": 1.76, "least_direct_gap_at": "Γ", "band_gap_with_spin_orbit_eV": 0.93, "least_direct_gap_with_spin_orbit_eV": 1.55}, "ground_state": {"method": "r²SCAN+rVV10", "program": "dft", "energy_above_hull_meV_per_atom": 81, "band_gap_eV": 0.58, "band_gap_with_spin_orbit_eV": 0.46, "magnetic_order": "none"}, "run_times": {"this_property": ["HSE06 single point with band energies, 2 runs (6 atoms): 7 s (75 k-points, bands at 1 k-point) and 12 s (147 k-points, bands at 3 k-points) on 16 vCPUs (AMD EPYC).", "HSE06+SOC single point with band energies (6 atoms, 75 k-points, bands at 1 k-point): 41 s on 16 vCPUs (AMD EPYC).", "Together these used 16 vCPU-minutes."]}}